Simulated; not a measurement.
{"formula": "CaCdSnO4", "space_group": "Imma", "property": "relaxed structure and formation energy", "method": {"name": "r²SCAN", "program": "dft", "known_error": "On oxides and halides in our tests, it missed measured formation enthalpies by 0.07 eV per atom and volumes by 1% on average. Its competing phases and elements may have used any of our builds. Put on one zero, their energies agreed within 0.13 meV per atom in nine of ten, but about one magnetic run in fifty ended in another state."}, "notes": ["A learned potential took the relaxation's first steps, and DFT finished it. No distortion of lower symmetry was looked for, except any that an order of spins or orbitals brings, so the crystal may be unstable against one.", "The values with spin–orbit coupling rest on a further run, with no atom moved. All the others leave it out.", "The hull is built from a list of measured and predicted phases of these elements, in the same method. Most of those were relaxed by a learned potential and then loosely by DFT, which in a few left the potential's cell as it was.", "A label such as O1 counts that element's sites, in the structure's order.", "The formation energy is relative to fcc Ca, hcp Cd, grey Sn and O₂ molecules.", "Our list of phases has no other structure of this formula, so none was compared.", "The gap of an oxide of Zn, Cd, In or tetravalent Sn in r²SCAN is often half the real one."], "values": {"formation_energy_eV_per_atom": -2.09, "energy_above_hull_meV_per_atom": 54, "cohesive_energy_eV_per_atom": 4.63, "band_gap_eV": 2.01, "gap_is_direct": false, "least_direct_gap_eV": 2.09, "density_g_per_cm3": 5.53, "volume_Å3_per_atom": 14.38, "magnetic_order": "none", "formation_energy_with_spin_orbit_eV_per_atom": -2.086, "band_gap_with_spin_orbit_eV": 2.01, "least_direct_gap_with_spin_orbit_eV": 2.09, "dimensions_of_bonding": 3, "is_polar": false, "nearest_neighbours_Å": {"Sn–O": 2.04, "Ca–O": 2.2, "Cd–O": 2.28}, "neighbours": {"Ca": "4 O (2 at 2.20 and 2 at 2.30 Å) [CaO₄ tetrahedron, angles 97 to 113°]", "Cd": "6 O (4 at 2.28 and 2 at 2.40 Å) [CdO₆ octahedron, angles 77 to 103°]", "Sn": "6 O (2 at 2.04 and 4 at 2.13 Å) [SnO₆ octahedron, angles 82 to 98°]", "O1": "2 Sn at 2.13 Å, 1 Ca at 2.30 Å and 1 Cd at 2.40 Å", "O2": "1 Sn at 2.04 Å, 1 Ca at 2.20 Å and 2 Cd at 2.28 Å"}, "shortest_distances_of_other_pairs_Å": {"Sn–Sn": 3.2, "Cd–Cd": 3.26, "Cd–Sn": 3.32, "Ca–Cd": 3.76, "Ca–Sn": 3.85, "Ca–Ca": 3.92}, "lowest_mixture_of_other_formulas": [{"formula": "CaSnO3", "space_group": "Pnma", "share_of_atoms": 0.714, "formation_energy_eV_per_atom": -2.5, "structure_is_from": "the Materials Project"}, {"formula": "CdO", "space_group": "Fm-3m", "share_of_atoms": 0.286, "formation_energy_eV_per_atom": -1.257, "structure_is_from": "the Materials Project"}], "energy_above_that_mixture_meV_per_atom": 54}, "structure": {"cell": {"a": 6.405, "b": 6.526, "c": 9.634}, "sites": [["Ca", "4e", 0, 0.25, 0.6128], ["Cd", "4a", 0, 0, 0], ["Sn", "4c", 0.25, 0.25, 0.25], ["O", "8h", 0, 0.0353, 0.2478], ["O", "8i", 0.2418, 0.25, 0.0382]], "relaxed_in": "r²SCAN", "before_relaxation": {"source": "a calculated one from the Alexandria database", "space_group": "Imma", "cell": {"a": 6.498, "b": 6.621, "c": 9.729}, "sites": [["Ca", "4e", 0, 0.25, 0.6123], ["Cd", "4a", 0, 0, 0], ["Sn", "4c", 0.25, 0.25, 0.25], ["O", "8h", 0, 0.0346, 0.249], ["O", "8i", 0.2417, 0.25, 0.0371]]}}, "notes_on_the_results": {"notes": ["Through its 4 O, Ca shares corners with 6 Cd and 6 Sn. Through its 6 O, Cd shares edges with 2 Cd and 4 Sn, and corners with 6 Ca. Through its 6 O, Sn shares edges with 4 Cd and 2 Sn, and corners with 6 Ca.", "No moments survive from a start with parallel spins.", "The band gap is indirect, from the zone-boundary point k = (0.5, 0, 0.5) to Γ. The least direct gap lies at Γ. Here k is in the reciprocal axes of the conventional cell."]}, "run_times": {"relaxation_and_ground_state": ["The learned potential PET-MAD, first guess at the structure, which DFT may not use (14 atoms): 17 s on 4 vCPUs (AMD EPYC).", "r²SCAN single point, 3 runs (14 atoms): from 7 s (3×3×3 k-mesh) to 20 s (200 k-points) on 4 vCPUs (Intel Xeon), summing to 44 s.", "r²SCAN relaxation (14 atoms, 48 k-points, 6 steps): 17 s on 4 vCPUs (Intel Xeon).", "r²SCAN single point with band energies (14 atoms, 48 k-points, bands at 77 k-points): 6 s on 16 vCPUs (AMD EPYC).", "r²SCAN single point with band energies (14 atoms, 48 k-points, bands at 20 k-points): 11 s on 4 vCPUs (Intel Xeon).", "r²SCAN+SOC single point with band energies (14 atoms, 3×3×3 k-mesh, bands at 11 k-points): 8 s on 16 vCPUs (Intel Xeon).", "Together these used 9.7 vCPU-minutes."]}}